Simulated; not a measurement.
{"formula": "CaIn2Te4", "space_group": "Cccm", "property": "infrared spectrum", "method": {"name": "r²SCAN+rVV10, from the harmonic vibrations at Γ and the Born charges, with the response to a field in r²SCAN", "program": "dft", "known_error": "In our tests of r²SCAN on 200 measured infrared and Raman lines of 41 crystals, half of the frequencies were within 1.6% and nine in ten within 7%, soft ones worst, but no intensity was compared with a measurement."}, "notes": ["By symmetry, the optical modes are 5Ag + 6B1g + 5B2g + 5B3g, seen in Raman spectra alone; 3B1u + 6B2u + 6B3u, seen in infrared spectra alone; and 3Au, seen in neither.", "Only a few kinds of bond are examined in naming a mode's motion, so it may also stretch others.", "The lines are at their harmonic, transverse frequencies. Stability away from Γ wasn't calculated. Intensities are areas, averaged over directions and for a mole of the formula as it's written. A relative one has the largest as 100, and is null where symmetry forbids the line. Brackets give the direction of the field that is absorbed. Only the main shares of the kinetic energy are given.", "The values leave out spin–orbit coupling.", "The remaining notes are on the crystal's structure and ground state.", "Without spin–orbit coupling, a narrow gap in r²SCAN+rVV10 of a compound of Sb, Te, Hg or Tl can be too wide as well as too narrow."], "caution": "Some of these results are doubtful; see the notes after them.", "structure": {"cell": {"a": 7.168, "b": 11.482, "c": 11.538}, "sites": [["Ca", "4a", 0, 0, 0.25], ["In", "8l", 0.0032, 0.2699, 0], ["Te", "8k", 0.25, 0.25, 0.1885], ["Te", "8l", 0.2207, 0.9365, 0]], "relaxed_in": "r²SCAN+rVV10", "starting_structure": "a calculated one from the Alexandria database"}, "values": {"infrared_active_lines": 15, "strongest_line_cm-1": 134, "its_intensity_km_per_mol": 344, "total_intensity_km_per_mol": 1527, "highest_polar_longitudinal_frequency_cm-1": 190, "lines": [{"frequency_cm-1": 27, "symmetry": "B3u (∥ a)", "relative_intensity": 1, "raman_active": false, "kinetic_energy": "Te 65%, In 34%"}, {"frequency_cm-1": 39, "symmetry": "B2u (∥ b)", "relative_intensity": 0, "raman_active": false, "kinetic_energy": "Te 64%, In 36%"}, {"frequency_cm-1": 40, "symmetry": "B3g", "relative_intensity": null, "raman_active": true, "kinetic_energy": "Te 59%, In 40%"}, {"frequency_cm-1": 41, "symmetry": "B2g", "relative_intensity": null, "raman_active": true, "kinetic_energy": "Te 65%, In 30%"}, {"frequency_cm-1": 53, "symmetry": "B1g", "relative_intensity": null, "raman_active": true, "kinetic_energy": "In 58%, Te 42%"}, {"frequency_cm-1": 55, "symmetry": "B3g", "relative_intensity": null, "raman_active": true, "kinetic_energy": "Te 55%, Ca 45%"}, {"frequency_cm-1": 56, "symmetry": "Ag", "relative_intensity": null, "raman_active": true, "kinetic_energy": "In 59%, Te 41%"}, {"frequency_cm-1": 57, "symmetry": "Au", "relative_intensity": null, "raman_active": false, "kinetic_energy": "Te 51%, In 49%"}, {"frequency_cm-1": 60, "symmetry": "B2g", "relative_intensity": null, "raman_active": true, "kinetic_energy": "Te 65%, In 21%"}, {"frequency_cm-1": 66, "symmetry": "B3u (∥ a)", "relative_intensity": 2, "raman_active": false, "kinetic_energy": "Te 60%, Ca 24%, In 16%"}, {"frequency_cm-1": 67, "symmetry": "B3g", "relative_intensity": null, "raman_active": true, "kinetic_energy": "Te 96%"}, {"frequency_cm-1": 69, "symmetry": "B1u (∥ c)", "relative_intensity": 0, "raman_active": false, "kinetic_energy": "Te 67%, In 21%"}, {"frequency_cm-1": 69, "symmetry": "B2g", "relative_intensity": null, "raman_active": true, "kinetic_energy": "Te 92%"}, {"frequency_cm-1": 69, "symmetry": "B2u (∥ b)", "relative_intensity": 0, "raman_active": false, "kinetic_energy": "Te 65%, In 21%"}, {"frequency_cm-1": 80, "symmetry": "Au", "relative_intensity": null, "raman_active": false, "kinetic_energy": "Te 100%"}, {"frequency_cm-1": 87, "symmetry": "B3g", "relative_intensity": null, "raman_active": true, "kinetic_energy": "Ca 54%, Te 45%"}, {"frequency_cm-1": 94, "symmetry": "B1g", "relative_intensity": null, "raman_active": true, "kinetic_energy": "Te 63%, In 37%"}, {"frequency_cm-1": 94, "symmetry": "B3u (∥ a)", "relative_intensity": 22, "raman_active": false, "kinetic_energy": "Ca 64%, Te 31%"}, {"frequency_cm-1": 94, "symmetry": "Ag", "relative_intensity": null, "raman_active": true, "kinetic_energy": "Te 57%, In 43%"}, {"frequency_cm-1": 96, "symmetry": "B2u (∥ b)", "relative_intensity": 81, "raman_active": false, "kinetic_energy": "Ca 65%, Te 32%"}, {"frequency_cm-1": 102, "symmetry": "B2g", "relative_intensity": null, "raman_active": true, "kinetic_energy": "Ca 74%, Te 26%"}, {"frequency_cm-1": 108, "symmetry": "B3u (∥ a)", "relative_intensity": 0, "raman_active": false, "kinetic_energy": "Te 96%"}, {"frequency_cm-1": 116, "symmetry": "B2u (∥ b)", "relative_intensity": 19, "raman_active": false, "kinetic_energy": "Te 85%"}, {"frequency_cm-1": 131, "symmetry": "Ag", "relative_intensity": null, "raman_active": true, "kinetic_energy": "Te 87%", "motion": "stretches In–Te"}, {"frequency_cm-1": 133, "symmetry": "B1g", "relative_intensity": null, "raman_active": true, "kinetic_energy": "Te 48%, In 33%, Ca 19%", "motion": "stretches In–Te"}, {"frequency_cm-1": 134, "symmetry": "B1g", "relative_intensity": null, "raman_active": true, "kinetic_energy": "Te 76%, Ca 24%"}, {"frequency_cm-1": 134, "symmetry": "B1u (∥ c)", "relative_intensity": 100, "raman_active": false, "kinetic_energy": "Ca 83%, Te 17%"}, {"frequency_cm-1": 139, "symmetry": "B3u (∥ a)", "relative_intensity": 81, "raman_active": false, "kinetic_energy": "In 56%, Te 42%", "motion": "stretches In–Te"}, {"frequency_cm-1": 140, "symmetry": "B2u (∥ b)", "relative_intensity": 12, "raman_active": false, "kinetic_energy": "In 51%, Te 47%", "motion": "stretches In–Te"}, {"frequency_cm-1": 141, "symmetry": "B3g", "relative_intensity": null, "raman_active": true, "kinetic_energy": "In 55%, Te 44%", "motion": "stretches In–Te"}, {"frequency_cm-1": 144, "symmetry": "Ag", "relative_intensity": null, "raman_active": true, "kinetic_energy": "Te 72%, In 28%", "motion": "stretches In–Te"}, {"frequency_cm-1": 146, "symmetry": "B2g", "relative_intensity": null, "raman_active": true, "kinetic_energy": "Te 52%, In 47%", "motion": "stretches In–Te"}, {"frequency_cm-1": 159, "symmetry": "B1g", "relative_intensity": null, "raman_active": true, "kinetic_energy": "Ca 54%, Te 36%"}, {"frequency_cm-1": 169, "symmetry": "B1u (∥ c)", "relative_intensity": 39, "raman_active": false, "kinetic_energy": "Te 51%, In 49%", "motion": "stretches In–Te"}, {"frequency_cm-1": 172, "symmetry": "B3u (∥ a)", "relative_intensity": 54, "raman_active": false, "kinetic_energy": "In 59%, Te 40%", "motion": "stretches In–Te"}, {"frequency_cm-1": 173, "symmetry": "B2u (∥ b)", "relative_intensity": 32, "raman_active": false, "kinetic_energy": "In 58%, Te 42%", "motion": "stretches In–Te"}, {"frequency_cm-1": 181, "symmetry": "Au", "relative_intensity": null, "raman_active": false, "kinetic_energy": "In 51%, Te 49%", "motion": "stretches In–Te"}, {"frequency_cm-1": 200, "symmetry": "B1g", "relative_intensity": null, "raman_active": true, "kinetic_energy": "In 62%, Te 35%", "motion": "stretches In–Te"}, {"frequency_cm-1": 200, "symmetry": "Ag", "relative_intensity": null, "raman_active": true, "kinetic_energy": "In 57%, Te 43%", "motion": "stretches In–Te"}]}, "ground_state": {"method": "r²SCAN+rVV10", "program": "dft", "energy_above_hull_meV_per_atom": 33, "magnetic_order": "none"}, "notes_on_the_results": {"notes": ["The second strongest line, at 96 cm⁻¹, is 81% as strong as the strongest, so a small error could make them change places.", "The Born charges, as means over directions and each element's atoms, are 2.81 for Ca, 3.00 for In and −2.20 for Te. A line's dipole needn't follow from the mean Born charges, since their principal values run from 2.15 to 3.18 for Ca, from 2.49 to 3.87 for In and from −2.64 to −1.73 for Te.", "The remaining notes are on the crystal's structure and ground state.", "Learned potentials relaxed some other structures of this formula and put them higher, and DFT didn't calculate them, so one may still be lower."]}, "run_times": {"this_property": ["r²SCAN+rVV10 finite-difference Γ-point phonons with their ground state (14 atoms, 48 k-points): 1.8 min on 16 vCPUs (AMD EPYC).", "r²SCAN DFPT permittivity and Born charges with their ground state (14 atoms, 48 k-points, further k-points of its own for the field's response): 88 s on 16 vCPUs (AMD EPYC).", "Together these used 53 vCPU-minutes."]}}